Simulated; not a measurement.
{"formula": "Ir2WAl", "space_group": "P4/mmm", "property": "plasma frequency and Fermi velocity", "method": {"name": "r²SCAN", "program": "The DFT code and BoltzTraP2 26.3.1", "known_error": "In our tests on 28 metals, its plasma frequencies missed the measured ones by 13% in the median and were mostly too high, most of all in the magnets Fe and FeSn, at 1.7 and 2.6 times the measured."}, "notes": ["BoltzTraP2 interpolated the bands from 315 irreducible k-points. The sums over the Fermi surface are at 300 K, without spin–orbit coupling. The plasma frequency is Drude's, unscreened. All electrons are taken to have one mean free path λ, which isn't calculated. Correlations that make electrons heavier are left out."], "values": {"plasma_frequency_eV": 5.92, "rms_fermi_velocity_1e5_m_per_s": 9.63, "resistivity_times_mean_free_path_1e-16_ohm_m2": 13.6, "lowest_plasma_frequency_eV": 5.89, "highest_plasma_frequency_eV": 5.99, "resistivity_times_mean_free_path_along_best_axis_1e-16_ohm_m2": 13.4, "resistivity_times_mean_free_path_along_worst_axis_1e-16_ohm_m2": 14.2}, "structure": {"cell": {"a": 2.838, "c": 7.02}, "sites": [["Ir", "2g", 0, 0, 0.2681], ["W", "1c", 0.5, 0.5, 0], ["Al", "1d", 0.5, 0.5, 0.5]], "relaxed_in": "r²SCAN", "starting_structure": "a calculated one from the Alexandria database"}, "ground_state": {"method": "r²SCAN", "program": "dft", "energy_above_hull_meV_per_atom": 5, "magnetic_order": "none"}, "notes_on_the_results": {"notes": ["The plasma frequency is 5.89 eV in the ab plane and 5.99 along c, with a root mean square of 5.92. On their own k-mesh, these sums have 0.20 states per eV and atom at the Fermi level.", "The resistivity times λ is 13.4 × 10⁻¹⁶ Ω m² in the ab plane and 14.2 along c, with a harmonic mean of 13.6."]}, "run_times": {"this_property": ["r²SCAN single point with band energies, 3 runs (4 atoms, 768 k-points): from 8 s (bands at 135 k-points) to 10 s (bands at 315 k-points) on 4 vCPUs (AMD EPYC), summing to 27 s.", "BoltzTraP2, band interpolation and Boltzmann transport, 2 runs (4 atoms, 5 bands): 10 s (135 irreducible k-points) and 10 s (315 irreducible k-points) on 4 vCPUs (AMD EPYC).", "Together these used 3.1 vCPU-minutes."]}}